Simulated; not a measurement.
{"formula": "TiNbAuGa", "space_group": "Pmmm", "property": "relaxed structure and formation energy", "method": {"name": "r²SCAN", "program": "our DFT code", "known_error": "On alloys and other crystals with few anions or none in our tests, it missed measured formation enthalpies by 0.05 eV per atom and volumes by 1.5% on average. Its competing phases and elements may have used any of our builds. Put on one zero, their energies agreed within 0.13 meV per atom in nine of ten, but about one magnetic run in fifty ended in another state."}, "notes": ["A learned potential took the relaxation's first steps, and DFT finished it. No distortion of lower symmetry was looked for, except any that an order of spins or orbitals brings, so the crystal may be unstable against one.", "The values with spin–orbit coupling rest on a further run, with no atom moved and the spins started along c. All the others leave it out. In our tests on six compounds, our DFT code and VASP differed by 0.01 eV per atom on average in the coupling's effect on the formation energy.", "The hull is built from a list of measured and predicted phases of these elements, in the same method. Most of those were relaxed by a learned potential and then loosely by DFT, which in a few left the potential's cell as it was.", "In our tests the cohesive energies of 22 transition metals missed by 0.4 eV per atom on average, and a compound carries its elements' errors in proportion.", "The states at the Fermi level are averaged over about 0.1 eV.", "Our list of phases has no other structure of this formula, so none was compared."], "caution": "Some of these results are doubtful; see the notes after them.", "values": {"formation_energy_eV_per_atom": -0.394, "energy_above_hull_meV_per_atom": 84, "cohesive_energy_eV_per_atom": 4.74, "band_gap_eV": 0.0, "states_at_fermi_level_per_eV_per_atom": 0.53, "unenhanced_sommerfeld_coefficient_mJ_per_K2_per_mol_of_atoms": 1.26, "density_g_per_cm3": 10.26, "volume_Å3_per_atom": 16.48, "magnetic_order": "antiferromagnetic", "kind_of_order_is_decided_in_this_method": true, "net_moment_μB_per_formula_unit": 0.0, "formation_energy_with_spin_orbit_eV_per_atom": -0.419, "band_gap_with_spin_orbit_eV": 0.0, "states_at_fermi_level_with_spin_orbit_per_eV_per_atom": 0.56, "dimensions_of_bonding": 3, "is_polar": false, "nearest_neighbours_Å": {"Nb–Ga": 2.8, "Ti–Au": 2.8}, "neighbours": {"Ti": "4 Au at 2.80 Å, 4 Nb at 2.85 Å and 4 Ga at 2.93 Å [cuboctahedron]", "Nb": "4 Ga at 2.80 Å, 4 Ti at 2.85 Å and 4 Au at 2.93 Å [cuboctahedron]", "Au": "4 Ti at 2.80 Å, 4 Ga at 2.85 Å and 4 Nb at 2.93 Å [cuboctahedron]", "Ga": "4 Nb at 2.80 Å, 4 Au at 2.85 Å and 4 Ti at 2.93 Å [cuboctahedron]"}, "shortest_distances_of_other_pairs_Å": {"Ti–Ti": 3.85, "Nb–Nb": 3.85, "Au–Au": 3.85, "Ga–Ga": 3.85}, "lowest_mixture_of_other_formulas": [{"formula": "TiAu2", "space_group": "Cmcm", "share_of_atoms": 0.355, "formation_energy_eV_per_atom": -0.489, "structure_is_from": "our own calculations"}, {"formula": "Nb3Ga2", "space_group": "P4/mbm", "share_of_atoms": 0.329, "formation_energy_eV_per_atom": -0.449, "structure_is_from": "the Materials Project"}, {"formula": "Ti6AuGa5", "space_group": "Immm", "share_of_atoms": 0.158, "formation_energy_eV_per_atom": -0.521, "structure_is_from": "OQMD"}, {"formula": "TiNbGa", "space_group": "P6_3/mmc", "share_of_atoms": 0.158, "formation_energy_eV_per_atom": -0.471, "structure_is_from": "Alexandria"}], "energy_above_that_mixture_meV_per_atom": 84}, "structure": {"cell": {"a": 3.848, "b": 4.079, "c": 4.2}, "sites": [["Ti", "1a", 0, 0, 0], ["Nb", "1d", 0.5, 0, 0.5], ["Au", "1f", 0.5, 0.5, 0], ["Ga", "1g", 0, 0.5, 0.5]], "relaxed_in": "r²SCAN", "before_relaxation": {"source": "a calculated one from the Alexandria database", "space_group": "Pmmm", "cell": {"a": 3.855, "b": 4.113, "c": 4.239}, "sites": [["Ti", "1a", 0, 0, 0], ["Nb", "1d", 0.5, 0, 0.5], ["Au", "1f", 0.5, 0.5, 0], ["Ga", "1g", 0, 0.5, 0.5]]}}, "notes_on_the_results": {"notes": ["The formation energy is relative to ω-Ti (lower in r²SCAN than its usual form), bcc Nb, fcc Au and α-Ga.", "Only some starts reach its moments, and DFT often gives such a metal moments that the real one lacks, so this one's may not be real."]}, "run_times": {"relaxation_and_ground_state": ["The learned potential PET-MAD, first guess at the structure, which DFT may not use (4 atoms): 15 s on 4 vCPUs (AMD EPYC).", "Our DFT code, r²SCAN single point, 21 runs: from 6 s (4 atoms, 504 k-points, light settings) to 30 s (8 atoms, 245 k-points, spin-polarised, light settings) on 4 vCPUs (Intel Xeon), summing to 5.2 min.", "Our DFT code, r²SCAN single point (8 atoms, 1,584 k-points, spin-polarised): 47 s on 16 vCPUs (Intel Xeon).", "Our DFT code, r²SCAN relaxation (4 atoms, 588 k-points, 6 steps): 16 s on 4 vCPUs (Intel Xeon).", "Our DFT code, r²SCAN relaxation, 4 runs: from 10 s (4 atoms, 588 k-points, spin-polarised, 5 steps) to 66 s (8 atoms, 1,584 k-points, spin-polarised, 4 steps) on 16 vCPUs (Intel Xeon), summing to 2.0 min.", "Our DFT code, r²SCAN single point with band energies (8 atoms, 1,584 k-points, bands at 282 k-points, spin-polarised): 51 s on 16 vCPUs (Intel Xeon).", "Our DFT code, r²SCAN single point with density of states (8 atoms, 128 k-points, 1,024-point k-mesh for the density of states, spin-polarised): 21 s on 16 vCPUs (Intel Xeon).", "Our DFT code, r²SCAN+SOC single point with density of states (8 atoms, 128 k-points, 1,024-point k-mesh for the density of states): 24 s on 16 vCPUs (AMD EPYC).", "Together these used 93 vCPU-minutes."]}}